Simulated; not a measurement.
{"what": "the C 1s, O 1s and In 3d XPS lines at a defect", "defect": "C in place of O", "passivant": "H", "place": "0.3 Å into the amorphous Al₂O₃ from interface 1, amorphous In₃GaZn₂O₈ under amorphous Al₂O₃", "stack": "amorphous Al₂O₃ on amorphous In₃GaZn₂O₈", "model": "The clean cell has 270 atoms and is 11.0 × 11.0 Å in the plane. It repeats 15 Å of amorphous In₃GaZn₂O₈ and 12 Å of amorphous Al₂O₃, with no vacuum. The periodic stack has 15 Å of amorphous In₃GaZn₂O₈ and 12 Å of amorphous Al₂O₃, with two abrupt interfaces and no hydrogen. Both glasses were melted and quenched together, with walls to keep their cations from mixing, on the learned potential NEP89, and then annealed on the learned potential PET-MAD, while a restraint kept the layers from polarising along the normal. This one was chosen from 8 that r²SCAN relaxed, by their energies, gaps, built-in fields and odd coordinations. It was quenched as InGaZnO₄, and In then replaced half of the Ga, evenly in depth and on the sites with more neighbours. r²SCAN aged it by keeping whichever of 882 local disturbances lowered it, and relaxed its atoms and its period at a fixed area. The glass rearranged on that replacement, with atoms moving by up to 2.1 Å, so a site may have other neighbours than in the InGaZnO₄ stack. It is one model of many possible local structures.", "method": "XPS binding energies by ΔSCF in VASP 6.6.1, with plane waves to 420 eV and PAW potentials, in the screened hybrid HSE06, the meta-GGA r²SCAN and the GGA PBEsol, each self-consistent. A binding energy is the total energy with one core electron taken from one atom, less the ground state's, with the atoms held. The valence electrons relax about the hole. The hole is spherical and has no spin, and the other core electrons are frozen, so there are no multiplets, spin–orbit splittings, satellites or widths. The structures were relaxed beforehand in our DFT code's HSE06. The runs have the one k-point (¼, ¼, ¼). The electron leaves the cell, and the hole's periodic images are removed by this study's own solution of Komsa and Pasquarello's model, with the layers' calculated optical permittivities. That leaves a lone hole at its nearest interface, with the thick layer on each side going on for ever, and with any layer of under 8.5 Å between them as it is. No layer has free carriers. The defect has the lowest form that a search found near its site, from starts that were built by rule or proposed by learned potentials. It's named as it was built, and its bonds show what it became. Only a few of the added and near atoms have a hole. Most near ones were picked for a bond to an added atom or for the largest change of their potential in our DFT code, so they aren't typical. Each charge has the spin that a search for lower electronic states found in our DFT code, and keeps it with the hole. Of the charges that stayed at the defect, those given are up to three that HSE06 has lowest as the Fermi level crosses the upper half of the gap of amorphous In₃GaZn₂O₈, with the one at its top, and the neutral one of a bare O vacancy. None under −4 was tried, and those over +4 only for some impurities and added protons. The defect's own images are removed by that model too, with static permittivities, and its cell is lined up with the clean stack at the far atoms. The PAW files are Al_GW, C, Ga_d, H, In_d, O and Zn. VASP's warning from BRMIX comes once, as a charged cell's run starts from neutral atoms' densities, and is harmless there. Where mixing didn't settle, a run went on by direct minimisation, and any error from FEXCP is that first try's.", "known_errors": "Against measurements, this study's HSE06 values (r²SCAN's at metals) were off on average by 0.32 eV (28.4%) in 55 shifts of atoms at interfaces or defects (with the right sign in 50 of the 51 of 0.3 eV or more), 0.33 eV (12.1%) in 16 shifts between layers (with the right sign in 16 of the 16 of 0.3 eV or more) and 0.42 eV (42% of a typical shift of 1 eV) in 38 lines counted from another element's or from a metal's Fermi level. Our marks are 25% with nine right signs in ten for each of the first two groups, and 0.5 eV for the third. By those, the first misses. Without GeO₂'s values, whose miss led us to change Ge's PAW file, the first group was 0.29 eV (26.6%) off, and the first misses. 49 more measured values have no calculated one. A measured peak's assignment to a bonding is itself often inferred, and some were measured on another shell, as Ga's and Ge's 3d. Of the shifts in the first two groups, O's 12 were 0.50 eV (32.1%) off; In's 2 were 0.20 eV (41%) off, too small. As a test of the frozen core, HSE06's shifts between gas molecules were set against all-electron ΔSCF in PySCF: C 1s was, on average over 6 shifts, 0.09 eV (2%) off, mostly too large; O 1s was, on average over 15 shifts, 0.02 eV (1%) off; In 3d was, in one shift, within 0.01 eV (1%). In r²SCAN, a cell of twice the area moved six shifts in three clean stacks by up to 0.04 eV (4% of a shift of 1 eV), and a 4 × 4 mesh of k-points by up to 0.01. A shift between two layers includes this model's interface dipole. Its error can only be judged from the band offsets, which have the functional's own error too. Over this study's defects the size checks average 0.02, 0.03 and 0.07 eV at charges 0, ±1 and ±2 (about 9, 3 and 6% of the initial-state changes), though far-reaching forms have none. At ±3 and ±4, where few have one, the correction for the defect's images averages 0.4 eV (25%). No higher charge has one, so those are the least sure. ", "notes": ["With the defect in charge +7, O74 lies 1.4 Å from its own site in the clean stack; In12 lies 3.2 Å from its own site in the clean stack; C271 lies 2.6 Å from the site of O83, on which it was put; 73 bonds beyond the defect's own atoms have formed or broken, so the changes include a rearrangement of the stack; the far atoms' levels scatter by up to 0.24 eV about the model of its charge (24% of a shift of 1 eV), so the correction and line-up that all its values share are less sure. ", "With the defect in charge +5, In12 lies 2.2 Å from its own site in the clean stack; C271 lies 3.2 Å from the site of O83, on which it was put; 65 bonds beyond the defect's own atoms have formed or broken, so the changes include a rearrangement of the stack; the far atoms' levels scatter by up to 0.24 eV about the model of its charge (24% of a shift of 1 eV), so the correction and line-up that all its values share are less sure.", "A hole and its periodic images can pull an empty level under the filled ones, and the lowest state then has electrons in that level, which sudden photoemission need not put there. Where that happened or was likely, or the run didn't settle, the value is instead that of the state which direct minimisation reaches from the ground state's orbitals, with no empty bands, of which VASP warns. That is so in r²SCAN for C271 in charge +7.", "No value is given where the hole pulls an empty level under the filled ones, and draws electrons into it, which sudden photoemission need not do. That is so in PBEsol for C271 in charge +7, and in r²SCAN and PBEsol for C271 in charge +5.", "No value is given where the far atoms' levels don't move as a lone hole would move them, so that its images can't be removed. That is so in PBEsol for In12 in charge +7."], "conventions": "A shift is positive where the binding energy is higher, and counts from a layer's mean line in the clean stack: O 1s and In 3d from that of the amorphous In₃GaZn₂O₈ and O 1s from that of the amorphous Al₂O₃. A mean line is that of the layer's regular inner atoms, with their mean initial state and the mean screening of up to three of them. A shift's initial-state part is that of the core's Kohn–Sham level in the ground state, and its final-state part is the rest, which comes from how the hole is screened. Where both layers have an element, each atom's shift counts from the layer in which it lies. No shift between the two layers is given, since this model's interface dipole is probably far from a real stack's. Each binding energy is calculated as a difference from the same line in a gas, and put on an absolute scale by the measured C 1s at 290.91 eV in CH₄ (as given in Huang, J. Chem. Theory Comput., 20, 7990, 2024) and O 1s at 539.9 eV in H₂O (as given in Huang, J. Chem. Theory Comput., 20, 7990, 2024). A shift uses no measured value. The valence edge of amorphous In₃GaZn₂O₈ is its bulk's, at the layer's middle in the clean stack, in each functional's own bands, and a crystal's includes spin–orbit coupling. Its distance from this cell's last filled level is our DFT code's, with r²SCAN's for PBEsol. A measurement from the Fermi level is higher by that level's height over the edge. An IAO charge is an atom's charge in our DFT code's intrinsic atomic orbitals, in HSE06, without the hole. Atoms keep their numbers in the clean stack. A depth counts from the plane that divides two layers, which an interface's own atoms can lie on either side of. Interface 1 is amorphous In₃GaZn₂O₈ under amorphous Al₂O₃. Interface 2 is amorphous In₃GaZn₂O₈ over amorphous Al₂O₃. Added atoms follow the last. A change is an atom's binding energy with the defect, less its own in the clean stack. Places in Å count from the defect's centre, with z across the layers. In the model of the images the defect is three Gaussian charges of either sign, at that centre and 4 Å above and below it, which add up to its own and are fitted to the far atoms' levels.", "mean_lines_of_the_clean_stack": [{"line": "In 3d", "layer": "amorphous In₃GaZn₂O₈", "inner_atoms": 18, "of_which_a_hole_counts_in_the_mean": 3, "shift_eV": "the zero", "In 3d binding energy from the valence edge of amorphous In₃GaZn₂O₈, less that of gaseous InCl₃ from the vacuum, eV": {"HSE06": -11.09, "r²SCAN": -10.31, "PBEsol": -10.1}, "standard_deviation_of_their_initial_state_shifts_in_PBEsol_eV": 0.25, "slope_of_the_layer's_initial_state_shifts_along_z_in_PBEsol_eV_per_nm": 0.07, "part of the line that is screening by the other layers, in the continuum model, eV": 0.03}, {"line": "O 1s", "layer": "amorphous In₃GaZn₂O₈", "inner_atoms": 47, "of_which_a_hole_counts_in_the_mean": 3, "shift_eV": "the zero", "O 1s binding energy from the valence edge of amorphous In₃GaZn₂O₈, eV": {"HSE06": 527.79, "r²SCAN": 528.61, "PBEsol": 528.94}, "standard_deviation_of_their_initial_state_shifts_in_PBEsol_eV": 0.36, "slope_of_the_layer's_initial_state_shifts_along_z_in_PBEsol_eV_per_nm": 0.07, "part of the line that is screening by the other layers, in the continuum model, eV": 0.03}, {"line": "O 1s", "layer": "amorphous Al₂O₃", "inner_atoms": 37, "of_which_a_hole_counts_in_the_mean": 3, "shift_eV": "the zero", "standard_deviation_of_their_initial_state_shifts_in_PBEsol_eV": 0.4, "slope_of_the_layer's_initial_state_shifts_along_z_in_PBEsol_eV_per_nm": 0.36, "part of the line that is screening by the other layers, in the continuum model, eV": -0.06}], "the_same_atoms_in_the_clean_stack": [{"atom": "O119", "place": "0.9 Å into the amorphous In₃GaZn₂O₈ from interface 1", "bonds_angstrom": {"Al169": 1.777, "Ga7": 1.852, "In12": 2.126}, "bond_angles_degrees": [109, 117, 129], "iao_charge": -0.84, "O 1s shift, eV": {"HSE06": 0.82, "r²SCAN": 0.82, "PBEsol": 0.73}, "parts_of_PBEsol's_shift_eV": {"initial_state": -0.01, "final_state": 0.74}}, {"atom": "O74", "place": "2.6 Å into the amorphous In₃GaZn₂O₈ from interface 1", "bonds_angstrom": {"In12": 2.075, "Zn44": 2.115, "In3": 2.201, "In10": 2.247}, "iao_charge": -0.92, "O 1s shift, eV": {"HSE06": 0.17, "r²SCAN": 0.15, "PBEsol": 0.13}, "parts_of_PBEsol's_shift_eV": {"initial_state": 0.2, "final_state": -0.07}}, {"atom": "In12", "place": "1.0 Å into the amorphous In₃GaZn₂O₈ from interface 1", "bonds_angstrom": {"O74": 2.075, "O83": 2.084, "O119": 2.126, "O259": 2.153, "O268": 2.167}, "iao_charge": 1.26, "In 3d shift, eV": {"HSE06": 0.32, "r²SCAN": 0.3, "PBEsol": 0.3}, "parts_of_PBEsol's_shift_eV": {"initial_state": 0.14, "final_state": 0.16}}], "with_the_defect": [{"net_spin_moment_mu_B": 0, "place": "0.6 Å into the amorphous In₃GaZn₂O₈ from interface 1", "new_bonds_angstrom": {"Ga1–O265": 1.97, "In3–O132": 2.17, "Ga7–O117": 1.85, "Ga8–O130": 1.88, "Ga8–O218": 1.86, "In12–O61": 2.13, "In12–O193": 2.36, "In12–O240": 2.22, "In12–O253": 2.05, "In12–O264": 2.07, "In14–O62": 2.41, "In14–O268": 2.22, "Ga18–O129": 2.09, "In23–O238": 2.23, "In25–O204": 2.21, "In26–O214": 2.32, "In30–O127": 2.15, "In31–O218": 2.34, "In35–O65": 2.25, "In39–O104": 2.09, "Zn44–O104": 2.02, "Zn44–O117": 1.93, "Zn47–O268": 1.95, "Zn53–O242": 1.99, "Zn54–O87": 2.19, "O74–C271": 1.3, "O82–Al149": 1.78, "O115–Al182": 1.88, "O119–Al168": 1.86, "O119–H272": 0.99, "O134–Al171": 1.96, "Al146–O213": 2.04, "Al156–O210": 2.07, "Al168–O204": 1.82, "Al168–O225": 1.91, "Al172–O221": 1.81, "Al178–O199": 1.84, "O259–C271": 1.26, "O264–C271": 1.27}, "broken_bonds_angstrom": {"Ga5–O96": 2.75, "Ga7–O119": 3.0, "Ga8–O117": 3.87, "In10–O74": 3.92, "In10–O104": 3.48, "In12–O74": 3.16, "In12–O119": 4.45, "In12–O259": 3.79, "In12–O268": 5.51, "In14–O115": 3.05, "In14–O264": 3.81, "Ga20–O265": 2.52, "In23–O258": 2.92, "In24–O132": 3.37, "In26–O87": 3.58, "In29–O104": 2.75, "In30–O218": 3.6, "In31–O117": 4.33, "In40–O130": 3.32, "Zn41–O81": 2.51, "Zn44–O74": 3.47, "Zn44–O264": 2.86, "Zn47–O240": 3.19, "Zn53–O253": 3.36, "Zn54–O237": 2.64, "O61–Al184": 3.57, "O82–Al171": 2.73, "O82–Al176": 3.44, "O89–Al143": 2.67, "O124–Al155": 2.63, "Al149–O204": 4.1, "Al150–O199": 2.71, "Al168–O250": 3.79, "Al168–O259": 3.26, "Al172–O204": 3.49, "Al176–O221": 2.47, "Al178–O264": 3.06, "Al187–O249": 2.53}, "atoms_with_a_hole": [{"atom": "C271", "which": "added", "place": "0.2 Å into the amorphous In₃GaZn₂O₈ from interface 1", "bonds_angstrom": {"O259": 1.259, "O264": 1.266, "O74": 1.296}, "bond_angles_degrees": [118, 121, 121], "iao_charge": 0.75, "C 1s binding energy from the valence edge of amorphous In₃GaZn₂O₈, eV": {"HSE06": 289.02, "r²SCAN": 289.54}}, {"atom": "O119", "which": "bonded to the added H", "place": "0.4 Å into the amorphous In₃GaZn₂O₈ from interface 1", "bonds_angstrom": {"H272": 0.989, "Al169": 1.792, "Al168": 1.86}, "bond_angles_degrees": [109, 116, 123], "iao_charge": -0.79, "O 1s shift, eV": {"HSE06": 3.52, "r²SCAN": 3.51, "PBEsol": 3.25}, "parts_of_PBEsol's_shift_eV": {"initial_state": 1.53, "final_state": 1.72}, "change_eV": {"HSE06": 2.7, "r²SCAN": 2.7, "PBEsol": 2.52}, "parts_of_PBEsol's_change_eV": {"initial_state": 1.54, "final_state": 0.98}}, {"atom": "O74", "which": "bonded to the added C", "place": "1.4 Å into the amorphous In₃GaZn₂O₈ from interface 1", "bonds_angstrom": {"C271": 1.296, "In3": 2.218}, "bond_angles_degrees": [110], "iao_charge": -0.57, "O 1s shift, eV": {"HSE06": 3.06, "r²SCAN": 3.03, "PBEsol": 2.79}, "parts_of_PBEsol's_shift_eV": {"initial_state": 1.66, "final_state": 1.13}, "change_eV": {"HSE06": 2.89, "r²SCAN": 2.88, "PBEsol": 2.65}, "parts_of_PBEsol's_change_eV": {"initial_state": 1.47, "final_state": 1.18}}, {"atom": "In12", "which": "3.3 Å from the defect's centre", "place": "0.4 Å into the amorphous In₃GaZn₂O₈ from interface 1", "bonds_angstrom": {"O253": 2.054, "O264": 2.073, "O61": 2.132, "O240": 2.219, "O193": 2.358}, "iao_charge": 1.32, "In 3d shift, eV": {"HSE06": 2.12, "r²SCAN": 2.0}, "change_eV": {"HSE06": 1.8, "r²SCAN": 1.7}}], "near_atoms_angstrom": {"O74": [0.46, 0.21, -0.77], "H272": [-0.97, -0.38, -0.41], "C271": [0.97, 0.39, 0.41], "O259": [0.76, -0.43, 1.34], "O119": [-1.77, -0.53, 0.16], "O264": [1.65, 1.42, 0.67], "Al168": [-2.15, 1.04, 1.09], "In3": [1.65, -1.29], "Al180": [1.17, -2.13, 1.72], "O61": [-0.98, 2.46, 1.37], "Al169": [-1.94, -2.16, 0.89], "O268": [1.87, -2.44, -0.12], "In12": [0.67, 3.2, 0.23], "O254": [-0.51, -2.82, 1.61], "O138": [3.24, -0.28, -1.08], "O133": [-2.16, 0.37, 2.75], "O204": [-2.93, 2.03, -0.23], "O105": [-2.28, -3.37, -0.37], "Zn44": [3.62, 1.5, -1.39]}, "PBEsol's initial-state changes of the near atoms' lines, with no hole, eV": {"O74 1s": 1.47, "O259 1s": 2.43, "O119 1s": 1.54, "Al168 2p": 1.53, "In3 3d": 0.77, "Al180 2p": 1.22, "O61 1s": 2.0, "Al169 2p": 1.33, "O268 1s": 1.5, "In12 3d": 1.71, "O254 1s": 1.25, "O138 1s": 0.82, "O204 1s": 1.35, "O105 1s": 1.78, "Zn44 2p": 0.6}}, {"net_spin_moment_mu_B": 0, "place": "0.7 Å into the amorphous In₃GaZn₂O₈ from interface 1", "new_bonds_angstrom": {"Ga1–O265": 2.05, "In3–O132": 2.25, "Ga7–O117": 1.88, "Ga8–O130": 1.87, "Ga8–O218": 1.86, "In12–O61": 2.18, "In12–O193": 2.35, "In12–O253": 2.06, "In12–C271": 2.17, "In14–O268": 2.22, "In25–O204": 2.17, "In26–O214": 2.33, "In30–O127": 2.16, "In31–O218": 2.36, "In35–O65": 2.25, "In39–O104": 2.11, "In39–O117": 2.44, "Zn44–O104": 2.07, "Zn44–O117": 1.91, "Zn47–O268": 2.0, "Zn53–O242": 2.0, "Zn54–O87": 2.22, "O74–H272": 1.0, "O82–Al149": 1.77, "O115–Al182": 1.91, "O119–Al168": 1.78, "O134–Al171": 1.95, "Al146–O213": 2.25, "Al156–O210": 2.08, "Al168–O204": 1.85, "Al168–O225": 2.0, "Al172–O221": 1.88, "Al178–O199": 1.96, "O259–C271": 1.24, "O264–C271": 1.3}, "broken_bonds_angstrom": {"Ga5–O96": 2.69, "Ga7–O119": 2.96, "Ga8–O117": 3.61, "In10–O74": 3.03, "In10–O104": 3.49, "In12–O119": 3.48, "In12–O259": 2.87, "In12–O268": 4.55, "In14–O115": 3.13, "In23–O258": 2.83, "In24–O132": 3.06, "In26–O87": 3.51, "In30–O218": 3.56, "In31–O117": 4.04, "In40–O130": 3.24, "Zn41–O81": 2.55, "Zn44–O74": 3.73, "Zn44–O264": 2.77, "Zn47–O240": 3.36, "Zn53–O253": 3.38, "Zn54–O237": 2.81, "O61–Al184": 3.61, "O82–Al171": 2.58, "O82–Al176": 3.38, "O89–Al143": 2.63, "O124–Al155": 2.6, "Al149–O204": 4.14, "Al150–O199": 2.87, "Al168–O250": 3.78, "Al168–O259": 3.38, "Al172–O204": 3.5, "Al176–O221": 2.43, "Al187–O249": 2.53}, "atoms_with_a_hole": [{"atom": "C271", "which": "added", "place": "0.4 Å into the amorphous Al₂O₃ from interface 1", "bonds_angstrom": {"O259": 1.245, "O264": 1.298, "In12": 2.171}, "bond_angles_degrees": [112, 123, 125], "iao_charge": 0.35, "C 1s binding energy on a scale that puts the mean O 1s line of the amorphous Al₂O₃ at 531 eV, eV": {"HSE06": 288.91}}, {"atom": "O119", "which": "2.4 Å from the defect's centre", "place": "0.4 Å into the amorphous In₃GaZn₂O₈ from interface 1", "bonds_angstrom": {"Al169": 1.738, "Al168": 1.778}, "bond_angles_degrees": [121], "iao_charge": -0.93, "O 1s shift, eV": {"HSE06": 0.43, "r²SCAN": 0.49, "PBEsol": 0.43}, "parts_of_PBEsol's_shift_eV": {"initial_state": -0.6, "final_state": 1.03}, "change_eV": {"HSE06": -0.39, "r²SCAN": -0.33, "PBEsol": -0.3}, "parts_of_PBEsol's_change_eV": {"initial_state": -0.59, "final_state": 0.29}}, {"atom": "O74", "which": "bonded to the added H", "place": "2.2 Å into the amorphous In₃GaZn₂O₈ from interface 1", "bonds_angstrom": {"H272": 0.996, "In3": 2.13, "In12": 2.226}, "bond_angles_degrees": [100, 106, 125], "iao_charge": -0.78, "O 1s shift, eV": {"HSE06": 1.47, "r²SCAN": 1.46, "PBEsol": 1.26}, "parts_of_PBEsol's_shift_eV": {"initial_state": 0.67, "final_state": 0.59}, "change_eV": {"HSE06": 1.3, "r²SCAN": 1.3, "PBEsol": 1.13}, "parts_of_PBEsol's_change_eV": {"initial_state": 0.47, "final_state": 0.66}}, {"atom": "In12", "which": "bonded to the added C", "place": "0.8 Å into the amorphous In₃GaZn₂O₈ from interface 1", "bonds_angstrom": {"O253": 2.056, "C271": 2.171, "O61": 2.18, "O74": 2.226, "O193": 2.347}, "iao_charge": 1.15, "In 3d shift, eV": {"HSE06": 1.18, "r²SCAN": 1.13, "PBEsol": 1.06}, "parts_of_PBEsol's_shift_eV": {"initial_state": 1.06, "final_state": 0.0}, "change_eV": {"HSE06": 0.86, "r²SCAN": 0.83, "PBEsol": 0.76}, "parts_of_PBEsol's_change_eV": {"initial_state": 0.92, "final_state": -0.16}}], "near_atoms_angstrom": {"O74": [-0.41, 0.04, -1.5], "H272": [-1.2, -0.34, -1.04], "C271": [1.2, 0.34, 1.04], "O259": [0.49, -0.59, 1.47], "In12": [0.05, 1.74, -0.15], "O119": [-2.23, -0.87, 0.21], "In3": [0.89, -1.62, -1.86], "O264": [2.49, 0.36, 1.18], "O61": [-1.45, 2.0, 1.41], "Al168": [-2.65, 0.59, 1.13], "O138": [2.66, -0.71, -1.38], "Al180": [0.61, -2.44, 1.83], "Al169": [-2.47, -2.45, 0.89], "In14": [3.2, -1.72, 0.36], "O204": [-3.45, 1.65, -0.15], "O260": [2.47, -2.28, 2.22], "O101": [2.2, 2.81, 2.05], "Al178": [2.96, 1.4, 2.91], "O262": [2.43, -0.1, 3.68]}, "PBEsol's initial-state changes of the near atoms' lines, with no hole, eV": {"O74 1s": 0.47, "O259 1s": 2.88, "In12 3d": 0.92, "O119 1s": -0.59, "In3 3d": 0.43, "O264 1s": 2.65, "O61 1s": 1.24, "Al168 2p": 0.65, "O138 1s": 0.7, "Al180 2p": 1.02, "Al169 2p": 0.39, "In14 3d": 1.06, "O204 1s": 0.86, "O260 1s": 0.87, "O101 1s": 0.9, "Al178 2p": 1.48, "O262 1s": 0.87}}], "agreement_of_the_functionals_on_the_changes": {"margin": 0.1, "all methods": {"on_each_atom's_sign": {"agree": 6, "disagree": 0}, "on_each_pair's_order": {"agree": 15, "disagree": 0}}, "r²SCAN against HSE06": {"on_each_atom's_sign": {"agree": 6, "disagree": 0}, "on_each_pair's_order": {"agree": 15, "disagree": 0}, "mean_difference": -0.0133, "mean_absolute_difference_as_percent_of_the_mean_size": 2.0, "mean_absolute_difference_in_changes_between_atoms_as_percent_of_their_mean_size": 4.0}, "PBEsol against HSE06": {"on_each_atom's_sign": {"agree": 5, "disagree": 0}, "on_each_pair's_order": {"agree": 10, "disagree": 0}, "mean_difference": -0.12, "mean_absolute_difference_as_percent_of_the_mean_size": 9.6, "mean_absolute_difference_in_changes_between_atoms_as_percent_of_their_mean_size": 8.8}}, "median minutes for one hole on 32 CPUs, with each functional starting from the last one's orbitals": {"PBEsol": 5.5, "r²SCAN": 5.5, "HSE06": 53.4}, "run_times": ["single points of the ground state in VASP, in PBEsol, then r²SCAN, then HSE06, 3 runs (270 to 271 atoms): 3,750 to 5,388 s each on 32 vCPUs (AMD EPYC, Intel Xeon).", "single points with a core hole in VASP, in PBEsol, then r²SCAN, then HSE06, 20 runs (270 to 271 atoms): 2,311 to 8,573 s each on 32 vCPUs (AMD EPYC, Intel Xeon).", "single points with a core hole and no empty bands in VASP, from PBEsol's ground state, in PBEsol, then r²SCAN, 2 runs (271 atoms): 704 to 1,068 s each on 32 vCPUs (Intel Xeon)."]}